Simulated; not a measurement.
{"formula": "V3CS3", "space_group": "P2_1/m", "property": "Bader charges", "method": {"name": "r²SCAN, with Bader's analysis of the density", "program": "our DFT code", "known_error": "In our tests on over 100 crystals, our DFT code's and VASP's mean charges of an element differed by 0.01 e in the median, and by about 0.3 e at most, in perchlorates, where our DFT code's match a calculation with all the electrons."}, "notes": ["Sites are numbered by element in the order of the structure's list, and are given only where an element's atoms differ by 0.05 e or more.", "A Bader charge is not an oxidation state: in a salt it's usually smaller, and in an alloy it also counts how the atoms share the space.", "Our own script averages the atoms' charges, and gives any maximum of the density on a bond between two like atoms of a non-metal or metalloid to those atoms.", "Electrons between the atoms, as in an electride, count as an atom's unless the density has a maximum there.", "The remaining notes are on the crystal's structure and ground state.", "r²SCAN can give a metal moments that are too large, or that the real one lacks, and can choose the wrong order."], "structure": {"cell": {"a": 6.709, "b": 3.203, "c": 9.268, "beta": 91.09}, "sites": [["V", "2e", 0.0933, 0.25, 0.3945], ["V", "2e", 0.1249, 0.25, 0.8339], ["V", "2e", 0.6896, 0.25, 0.3744], ["C", "2e", 0.1139, 0.25, 0.6158], ["S", "2e", 0.1229, 0.25, 0.129], ["S", "2e", 0.6257, 0.25, 0.6199], ["S", "2e", 0.627, 0.25, 0.132]], "relaxed_in": "r²SCAN", "starting_structure": "a calculated one from the Alexandria database"}, "values": {"mean_charges_e": {"V": 1.5, "C": -1.78, "S": -0.91}, "charges_of_unlike_sites_e": {"V1": 1.5, "V2": 1.53, "V3": 1.47, "S1": -0.9, "S2": -1.0, "S3": -0.83}, "mean_basin_volumes_Å3": {"V": 8.6, "C": 11.5, "S": 20.7}}, "ground_state": {"method": "r²SCAN", "program": "our DFT code", "energy_above_hull_meV_per_atom": 188, "magnetic_order": "antiferromagnetic"}, "run_times": {"this_property": ["Our DFT code, r²SCAN single point with Bader charges (28 atoms, 234 k-points, spin-polarised): 3.9 min on 16 vCPUs (Intel Xeon)."]}}